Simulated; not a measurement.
{"formula": "Ti5CuSb3", "space_group": "P6_3/mcm", "property": "optical response and colour of a metal", "method": {"name": "r²SCAN", "program": "dft", "known_error": "In our tests on 21 metals, its reflectance near 633 nm missed the measured one by 4 percentage points in the median, but by 19 to 28 in copper, TiN and AuAl₂, and in an earlier test by 38 in VN."}, "notes": ["The spectrum is that of independent particles, without local fields or spin–orbit coupling. The free electrons' damping isn't calculated, but taken as 0.1 eV. The transitions between bands are smeared by 0.1 eV, and their lifetimes, which would smooth peaks and dips, are left out.", "A reflectance is a flat surface's at normal incidence, and the colour is that of its mirror reflection in daylight. They and ε are means over polarisations. The film is free-standing and has that mean ε, and the sunlight is AM1.5G. The sphere is far smaller than the wavelength, and a value for a range is a mean over photon energy. The dip is the lowest clear local minimum from 390 to 750 nm, and its place is only rough.", "The lowest plasmon is taken as the first energy at which ε₁ rises through zero with an ε₂ under 2, or under 5 if that zero is sharp. The strongest peak of energy loss can lie far higher. Over 8 eV ε₁ often grazes zero, so the plasmon can be many eV wide, and another zero could have counted. Its energy hasn't been tested against measurement."], "values": {"unscreened_plasma_energy_of_free_electrons_eV": 2.57, "least_unscreened_plasma_energy_over_polarisations_eV": 2.13, "polarisation_of_plasmon_and_onset": "along c", "lowest_plasmon_eV": 17.79, "interband_onset_eV": null, "reflectance_percent": {"450 nm": 39, "550 nm": 47, "633 nm": 53, "650 nm": 54}, "permittivity_at_633_nm": {"ε1": -1.2, "ε2": 17}, "dip_in_reflectance": {"wavelength_nm": 410, "reflectance_percent": 38}, "interband_ε2": {"0.5 eV": 71, "0.75 eV": 42, "1 eV": 34, "1.25 eV": 25, "1.5 eV": 23, "2 eV": 16, "3 eV": 10, "5 eV": 13}, "plasmonic_quality_−ε1/ε2_at_633_nm": 0.07, "colour_CIELAB": {"L*": 74, "a*": 1, "b*": 8, "C*": 8}, "sunlight_absorbed_by_an_opaque_piece_percent": 47, "daylight_through_a_10_nm_film_percent": 30, "width_of_hyperbolic_range_eV": 0.0, "absorption_of_a_small_sphere_in_water_um2_per_um3": {"400 to 700 nm": 17, "700 to 1350 nm": 5.5}, "mean_interband_ε2_from_800_to_2500_nm": 36}, "structure": {"cell": {"a": 8.145, "c": 5.476}, "sites": [["Ti", "4d", "1/3", "2/3", 0], ["Ti", "6g", 0.2671, 0, 0.25], ["Cu", "2b", 0, 0, 0], ["Sb", "6g", 0.617, 0, 0.25]], "relaxed_in": "r²SCAN", "starting_structure": "a calculated one from the Materials Project"}, "ground_state": {"method": "r²SCAN", "program": "dft", "energy_above_hull_meV_per_atom": 0, "magnetic_order": "none"}, "notes_on_the_results": {"notes": ["The free electrons' plasma energy is 2.57 eV (2.1 across c and 3.3 along c). The plasmon is given for light polarised along c, where the crystal conducts best. That polarisation's ε₁ first rises through zero at 1.58 eV, but with an ε₂ of 19 that is too damped to count as a plasmon. The lowest zero that is sharp, or has little loss, is the plasmon at 17.79 eV.", "Up to 8 eV, the mean ε₂ of the transitions between bands has a local peak of 14 at 4.4 eV. For light polarised along c, the ε₂ of the transitions between bands is already over 1 at 0.3 eV, the lowest energy that is looked at, so no onset is given. A clear window, in which it stays under 1 just above the plasmon, is looked for only where the plasmon lies under 5 eV.", "At 633 nm, depending on the polarisation, it reflects 52% across c and 54% along c, a contrast of 3 points by the unrounded values.", "The absorption of a small sphere of it in water has no strong, clear peak between 0.5 and 5 eV, but rises to 40 μm² per μm³ by 5 eV. The sphere's plasmon needs ε₁ near −3.5 and a small ε₂.", "From 5.00 eV to 5.85 eV, ε₁ is negative for one polarisation and positive for another, and that is the widest of several such stretches. But to count as hyperbolic it has to be larger in size than ε₂ in both, and no such range is 0.05 eV wide. Within that stretch it comes nearest at 5.12 eV, where ε is −1.4 + 14i across c and 0.98 + 9.7i along c."]}, "run_times": {"this_property": ["r²SCAN single point with independent-particle optics (18 atoms, 216 k-points, 143 empty bands): 55 min on 4 vCPUs (AMD EPYC)."]}}